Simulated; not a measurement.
{"formula": "AuSe4S2Cl2", "space_group": "P-1", "property": "orbital make-up of the electronic states", "method": {"name": "r²SCAN+rVV10, with Löwdin's projections of the states", "program": "our DFT code", "known_error": "In our tests on 61 crystals, our DFT code and VASP agreed within 0.05 eV on a centre and 1 point on a share nine times in ten, but another choice of orbitals often changes a share by 10 to 60% of itself, and typically moves a centre by 0.1 eV, or by 0.3 for an early metal's d and 0.7 for a metal's p."}, "notes": ["Our DFT code projects the states on free atoms' orbitals, made orthogonal by Löwdin's method, and our own script averages over energy, so counts and shares are approximate.", "A shell's centre is the mean energy of the middle 80% of its filled states, over all its element's atoms, and its marks are the means around their 10% and 90% points. Its count includes its share of the bonds, so a formally empty shell has one too.", "Energies are from the valence-band top, and states are counted down to −12 eV, or −17 for Se 4p, S 3p and Cl 3p. A shell may have gaps between its marks, so its centre is a mean and needn't be a level. Weight in a distant band can pull a mark far out, and the centre too.", "The shares of the highest filled and the lowest empty state are means over any states that are degenerate with them. Those within 0.3 eV can differ, since a flatter band nearby can outweigh that state.", "The rest of the states lies in shells that aren't named, such as most elements' outer s, or in no orbital, as between the atoms. Most metals' empty p shells aren't projected on, so their neighbours' counts and shares take in part of that weight.", "These states are calculated without spin–orbit coupling, which would split Au 5d and Se 4p.", "The remaining notes are on the crystal's structure and ground state.", "Without a U, the gap in r²SCAN+rVV10 of a compound with moments on an open d shell can be several times too narrow.", "r²SCAN+rVV10 can choose the wrong magnetic order, or give one to a crystal that really has none."], "structure": {"cell": {"a": 4.227, "b": 7.592, "c": 7.885, "alpha": 67.12, "beta": 81.92, "gamma": 85.85}, "sites": [["Au", "1a", 0, 0, 0], ["Se", "2i", 0.1467, 0.2356, 0.4726], ["Se", "2i", 0.198, 0.7232, 0.2748], ["S", "2i", -0.0305, 0.4809, 0.2449], ["Cl", "2i", 0.4035, 0.8829, 0.8136]], "relaxed_in": "r²SCAN+rVV10", "starting_structure": "a calculated one, made by putting other elements into a structure from the Materials Project or the Crystallography Open Database and relaxing it with the learned potential PET-OMat"}, "values": {"filled_shells": {"Au 5d": {"electrons_per_atom": 9.4, "centre_eV": -4.12, "lower_mark_eV": -6.0, "upper_mark_eV": -2.2}, "Se 4p": {"electrons_per_atom": 3.9, "centre_eV": -3.97, "lower_mark_eV": null, "upper_mark_eV": -1.1}, "S 3p": {"electrons_per_atom": 4.1, "centre_eV": -3.74, "lower_mark_eV": null, "upper_mark_eV": -1.2}, "Cl 3p": {"electrons_per_atom": 5.5, "centre_eV": -3.05, "lower_mark_eV": -5.5, "upper_mark_eV": -1.7}}, "shares_within_0.3_eV_of_the_valence_band_top_percent": {"Se 4p": 40, "Cl 3p": 26, "Au 5d": 24, "S 3p": 5, "the rest": 5}, "shares_within_0.3_eV_of_the_conduction_band_bottom_percent": {"Se 4p": 38, "Au 5d": 28, "Cl 3p": 23, "S 3p": 4, "the rest": 6}, "shares_of_the_highest_filled_state_percent": {"Se 4p": 40, "Cl 3p": 28, "Au 5d": 25, "S 3p": 3, "the rest": 4}, "shares_of_the_lowest_empty_state_percent": {"Se 4p": 39, "Au 5d": 28, "Cl 3p": 21, "S 3p": 4, "the rest": 7}}, "ground_state": {"method": "r²SCAN+rVV10", "program": "our DFT code", "energy_above_hull_meV_per_atom": 67, "magnetic_order": "antiferromagnetic"}, "notes_on_the_results": {"notes": ["Part of Se 4p lies far down, among the s bands, which pull its lower mark down to −8.4 eV, so that isn't given as a value.", "Part of S 3p lies far down, among the s bands, which pull its lower mark down to −8.1 eV, so that isn't given as a value."]}, "run_times": {"this_property": ["Our DFT code, r²SCAN+rVV10 single point with density of states (18 atoms, 80 k-points, 8×8×8 k-mesh for the density of states, spin-polarised): 2.0 min on 16 vCPUs (AMD EPYC)."]}}